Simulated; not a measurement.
{"formula": "CaPuO4", "space_group": "R-3m", "property": "orbital make-up of the electronic states", "method": {"name": "r²SCAN+U (U = 1 eV on Pu), with Löwdin's projections of the states", "program": "dft", "known_error": "We haven't tested it with a U on an f shell, and without a U another choice of orbitals often changes a share by 10 to 60% of itself, and typically moves a centre by 0.1 eV, or by 0.3 for an early metal's d and 0.7 for a metal's p."}, "notes": ["The DFT code projects the states on free atoms' orbitals, made orthogonal by Löwdin's method, and our own script averages over energy, so counts and shares are approximate.", "A shell's centre is the mean energy of the middle 80% of its filled states, over all its element's atoms, and its marks are the means around their 10% and 90% points. Its count includes its share of the bonds, so a formally empty shell has one too.", "What a shell has below the lowest energy that is counted, as in the 2s bands of N, O and F, is left out, so its count can be short.", "Energies are from the valence-band top, and states are counted down to −12 eV. A shell may have gaps between its marks, so its centre is a mean and needn't be a level. Weight in a distant band can pull a mark far out, and the centre too.", "The U lowers the filled states of the shell that it acts on and raises the empty ones, so these figures depend on its size.", "In reality the 5f states of Pu are much changed by spin–orbit coupling and by correlation, which are left out, so their figures are only a rough guide.", "The shares of the highest filled and the lowest empty state are means over any states that are degenerate with them. Those within 0.3 eV can differ, since a flatter band nearby can outweigh that state.", "The rest of the states lies in shells that aren't named, such as most elements' outer s, or in no orbital, as between the atoms. Most metals' empty p shells aren't projected on, so their neighbours' counts and shares take in part of that weight.", "The empty d shell of Ca is projected on for the shares, and not for the counts.", "The d shells of Ca and Pu are wide enough to take in part of the neighbours' states, so their weight in the filled states can be too high.", "The remaining notes are on the crystal's structure and ground state.", "With spin–orbit coupling a gap in r²SCAN+U is usually too narrow, so it needn't be nearer the real one than the gap without.", "r²SCAN+U can choose the wrong magnetic order, or give one to a crystal that really has none."], "caution": "The crystal's structure or ground state is in some doubt; see the notes after the results.", "values": {"filled_shells": {"Pu 6d": {"electrons_per_atom": 1.5, "centre_eV": -4.12, "lower_mark_eV": -5.0, "upper_mark_eV": -2.2}, "Pu 5f": {"electrons_per_atom": 4.7, "centre_eV": -2.24, "lower_mark_eV": -3.8, "upper_mark_eV": -0.9}, "O 2p": {"electrons_per_atom": 4.7, "centre_eV": -2.9, "lower_mark_eV": -4.6, "upper_mark_eV": -1.1}}, "shares_within_0.3_eV_of_the_valence_band_top_percent": {"O 2p": 56, "Pu 5f": 39, "Ca 3d": 1, "the rest": 4}, "shares_within_0.3_eV_of_the_conduction_band_bottom_percent": {"Pu 5f": 77, "O 2p": 19, "Ca 3d": 1, "the rest": 3}, "shares_of_the_highest_filled_state_percent": {"O 2p": 49, "Pu 5f": 46, "Ca 3d": 2, "the rest": 3}, "shares_of_the_lowest_empty_state_percent": {"Pu 5f": 83, "O 2p": 14, "Ca 3d": 2, "the rest": 1}}, "structure": {"cell": {"a": 3.901, "c": 17.224}, "sites": [["Ca", "3a", 0, 0, 0], ["Pu", "3b", 0, 0, 0.5], ["O", "6c", 0, 0, 0.1385], ["O", "6c", 0, 0, 0.3875]], "relaxed_in": "r²SCAN+U (U = 1 eV on Pu)", "starting_structure": "a calculated one, made by putting other elements into a structure from the Materials Project or the Crystallography Open Database and relaxing it with the learned potential PET-OMat"}, "ground_state": {"method": "r²SCAN+U", "program": "dft", "energy_above_hull_meV_per_atom": 34, "magnetic_order": "antiferromagnetic", "kind_of_order_is_decided_in_this_method": false}, "notes_on_the_results": {"notes": ["The remaining notes are on the crystal's structure and ground state.", "The ground state's moments on plutonium are the spins alone, without the orbital moments that spin–orbit coupling brings. The real moments on plutonium, and their order, may be quite different, or they may vanish.", "The magnetic order is undecided, since the lowest states are too close to rank with confidence.", "The gap depends on the order: in r²SCAN+U and on the same k-points, another state, with a net moment of 2.0 μB per formula unit, has a gap that is 0.22 eV narrower.", "An order of the f orbitals strains the crystal by up to 2.5% and shifts atoms by up to 0.03 Å, which is averaged out in the structure that is given.", "The electrons with a U may settle in several states, and this is the lowest that a search found in this cell. An order of f orbitals can distort a crystal far more here than it really does."]}, "run_times": {"this_property": ["r²SCAN+U single point with density of states, 2 runs (12 atoms, 9×9×9 k-mesh, 17×17×17 k-mesh for the density of states, spin-polarised): 85 to 95 s each on 16 vCPUs (AMD EPYC).", "Of these, the runs added for the analysis of the shells (methods run: r²SCAN+U) used 23 vCPU-minutes.", "Of these, the runs added for the analysis of the band edges (methods run: r²SCAN+U) used 25 vCPU-minutes.", "A calculation may also rest on runs that weren't added for it."]}}